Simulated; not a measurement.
{"formula": "BiCuPtSe3", "space_group": "P2_12_12_1", "property": "Bader charges", "method": {"name": "r²SCAN, with Bader's analysis of the density", "program": "our DFT code", "known_error": "In our tests on over 100 crystals, our DFT code's and VASP's mean charges of an element differed by 0.01 e in the median, and by about 0.3 e at most, in perchlorates, where our DFT code's match a calculation with all the electrons."}, "notes": ["Sites are numbered by element in the order of the structure's list, and are given only where an element's atoms differ by 0.05 e or more.", "A Bader charge is not an oxidation state: in a salt it's usually smaller, and in an alloy it also counts how the atoms share the space.", "Our own script averages the atoms' charges, and gives any maximum of the density on a bond between two like atoms of a non-metal or metalloid to those atoms.", "The values leave out spin–orbit coupling.", "The remaining notes are on the crystal's structure and ground state.", "The ground state's band edges weren't searched for again with spin–orbit coupling, so its gap with that may be too wide. The ground state's two gaps alone don't show whether spin–orbit coupling has inverted the bands.", "r²SCAN puts Cu's and Ag's filled d levels too high, so such a compound's gap is typically 0.6 to 1.1 eV too narrow, and can close.", "With spin–orbit coupling a gap in r²SCAN is usually too narrow, unless the bands are inverted, so it needn't be nearer the real one than the gap without."], "values": {"mean_charges_e": {"Bi": 1.05, "Cu": 0.42, "Pt": -0.09, "Se": -0.46}, "charges_of_unlike_sites_e": {"Se1": -0.54, "Se2": -0.5, "Se3": -0.33}, "mean_basin_volumes_Å3": {"Bi": 25.1, "Cu": 14.6, "Pt": 21.7, "Se": 25.2}}, "structure": {"cell": {"a": 5.094, "b": 8.076, "c": 13.314}, "sites": [["Bi", "4a", 0.1098, 0.1213, 0.138], ["Cu", "4a", 0.0319, 0.1135, 0.4426], ["Pt", "4a", 0.0077, 0.6365, 0.7489], ["Se", "4a", 0.2389, 0.1364, 0.9126], ["Se", "4a", 0.2399, 0.634, 0.9121], ["Se", "4a", 0.2446, 0.3836, 0.7011]], "relaxed_in": "r²SCAN", "starting_structure": "a calculated one from the Open Quantum Materials Database"}, "ground_state": {"method": "r²SCAN", "program": "our DFT code", "energy_above_hull_meV_per_atom": 0, "magnetic_order": "none"}, "run_times": {"this_property": ["Our DFT code, r²SCAN single point with Bader charges (24 atoms, 72 k-points): 38 s on 16 vCPUs (AMD EPYC)."]}}